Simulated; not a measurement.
{"formula": "BaZrP", "space_group": "P4/nmm", "property": "relaxed structure and formation energy", "method": {"name": "r²SCAN+rVV10", "program": "dft", "known_error": "On layered crystals in our tests, it missed measured formation enthalpies by 0.08 eV per atom and volumes by 1.9% on average. Its competing phases and elements may have used any of our builds. Put on one zero, their energies agreed within 0.13 meV per atom in nine of ten, but about one magnetic run in fifty ended in another state."}, "notes": ["A learned potential took the relaxation's first steps, and DFT finished it. No distortion of lower symmetry was looked for, except any that an order of spins or orbitals brings, so the crystal may be unstable against one.", "In our tests the cohesive energies of 22 transition metals missed by 0.4 eV per atom on average, and a compound carries its elements' errors in proportion.", "The states at the Fermi level are averaged over about 0.1 eV."], "structure": {"origin_choice": 2, "cell": {"a": 4.209, "c": 10.605}, "sites": [["Ba", "2c", 0.25, 0.25, 0.3036], ["Zr", "2a", 0.75, 0.25, 0], ["P", "2c", 0.25, 0.25, 0.8376]], "relaxed_in": "r²SCAN+rVV10", "before_relaxation": {"source": "a calculated one from the Alexandria database", "space_group": "P4/nmm", "origin_choice": 2, "cell": {"a": 4.244, "c": 10.589}, "sites": [["Ba", "2c", 0.25, 0.25, 0.3043], ["Zr", "2a", 0.75, 0.25, 0], ["P", "2c", 0.25, 0.25, 0.8379]]}}, "values": {"formation_energy_eV_per_atom": -1.04, "cohesive_energy_eV_per_atom": 4.96, "band_gap_eV": 0.0, "states_at_fermi_level_per_eV_per_atom": 0.44, "unenhanced_sommerfeld_coefficient_mJ_per_K2_per_mol_of_atoms": 1.04, "density_g_per_cm3": 4.59, "volume_Å3_per_atom": 31.32, "magnetic_order": "antiferromagnetic", "kind_of_order_is_decided_in_this_method": true, "net_moment_μB_per_formula_unit": 0.0, "dimensions_of_bonding": 2, "is_polar": false, "nearest_neighbours_Å": {"Zr–P": 2.72, "Ba–P": 3.33}, "neighbours": {"Ba": "4 P at 3.33 Å [BaP₄, all to one side, with angles of 78 and 127°]", "Zr": "4 P at 2.72 Å and 4 Zr at 2.98 Å [ZrP₄ tetrahedron, angles 101 to 114°]", "P": "4 Zr at 2.72 Å and 4 Ba at 3.33 Å"}, "shortest_distances_of_other_pairs_Å": {"Ba–Zr": 3.85}, "energy_above_hull_meV_per_atom": null}, "notes_on_the_results": {"notes": ["The energy above the hull has no value, since the competing phases weren't searched for spins that no one atom holds, which could lower them too. Nor were the elements, so the formation energy may be too low. The crystal's state without spin lies at least 101 meV per atom above the hull, by our list of measured and predicted phases in the same method, and perhaps much more.", "Through its 4 P, Ba shares edges with 4 Ba and 4 Zr, and corners with 4 Ba (Ba–P–Ba 127°) and 8 Zr. Through its 4 P, Zr shares edges with 4 Ba and 4 Zr, and corners with 8 Ba and 4 Zr (Zr–P–Zr 101°).", "The strongest bonds, judged by their lengths, form layers, and the shortest contact between those is Ba–Ba at 5.12 Å.", "The formation energy is relative to bcc Ba, ω-Zr (lower in r²SCAN+rVV10 than its usual form) and black P (measured enthalpies usually start from red P or else from white P, which lies higher).", "The spin density's absolute value adds up to 0.44 μB per formula unit, and the moments within atomic spheres, without their signs, to 0.14. Before it's relaxed, this state lies 1.4 meV per atom below the one without spin, and 1.4 on a finer k-mesh. DFT often gives a metal weak moments that the real one lacks, so this one's may not be real.", "The lowest ferrimagnetic state lies 1.1 meV per atom above this one, with the full k-points and before either is relaxed."]}, "run_times": {"relaxation_and_ground_state": ["The learned potential PET-MAD, first guess at the structure, which DFT may not use (6 atoms): 12 s on 4 vCPUs (Intel Xeon).", "r²SCAN+rVV10 single point, 9 runs: from 4 s (6 atoms, 196 k-points, light settings) to 9 s (12 atoms, 98 k-points, spin-polarised, light settings) on 4 vCPUs (AMD EPYC), summing to 59 s.", "r²SCAN+rVV10 single point, 2 runs (12 atoms, spin-polarised, light settings): 10 s (100 k-points) and 14 s (108 k-points) on 16 vCPUs (AMD EPYC).", "r²SCAN+rVV10 relaxation, 3 runs (6 atoms, 5 steps): from 10 s to 12 s (both of those: 196 k-points, spin-polarised) on 16 vCPUs (AMD EPYC), summing to 32 s.", "r²SCAN+rVV10 single point, 18 runs: from 6 s (6 atoms, 128 k-points, light settings) to 2.8 min (12 atoms, 288 k-points, spin-polarised) on 4 vCPUs (Intel Xeon), summing to 11 min.", "r²SCAN+rVV10 single point (12 atoms, 576 k-points, spin-polarised): 91 s on 16 vCPUs (Intel Xeon).", "r²SCAN+rVV10 single point (12 atoms, 64 k-points, spin-polarised, light settings): 51 s on 4 vCPUs (Intel Xeon).", "r²SCAN+rVV10 relaxation (12 atoms, 288 k-points, spin-polarised, 5 steps): 69 s on 16 vCPUs (Intel Xeon).", "r²SCAN+rVV10 single point with band energies (12 atoms, 288 k-points, bands at 184 k-points, spin-polarised): 1.8 min on 16 vCPUs (Intel Xeon).", "Together these used 2.3 vCPU-hours."]}}